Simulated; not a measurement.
{"formula": "TaVRh", "space_group": "Amm2", "property": "Bader charges", "method": {"name": "r²SCAN, with Bader's analysis of the density", "program": "our DFT code", "known_error": "In our tests on over 100 crystals, our DFT code's and VASP's mean charges of an element differed by 0.01 e in the median, and by about 0.3 e at most, in perchlorates, where our DFT code's match a calculation with all the electrons."}, "notes": ["Sites are numbered by element in the order of the structure's list, and are given only where an element's atoms differ by 0.05 e or more.", "A Bader charge is not an oxidation state: in a salt it's usually smaller, and in an alloy it also counts how the atoms share the space.", "Our own script averages the atoms' charges, and gives any maximum of the density on a bond between two like atoms of a non-metal or metalloid to those atoms.", "Electrons between the atoms, as in an electride, count as an atom's unless the density has a maximum there.", "The values leave out spin–orbit coupling."], "values": {"mean_charges_e": {"Ta": 0.78, "V": 0.51, "Rh": -1.29}, "charges_of_unlike_sites_e": {"Ta1": 0.68, "Ta2": 0.87, "V1": 0.32, "V2": 0.99, "V3": 0.38, "Rh1": -1.5, "Rh2": -1.08}, "mean_basin_volumes_Å3": {"Ta": 16.1, "V": 11.1, "Rh": 17.9}}, "structure": {"cell": {"a": 8.289, "b": 5.118, "c": 8.517}, "sites": [["Ta", "4c", 0.1817, 0, 0], ["Ta", "4c", 0.3054, 0, 0.3337], ["V", "2a", 0, 0, 0.4912], ["V", "2b", 0.5, 0, 0.8214], ["V", "4d", 0, 0.2406, 0.2534], ["Rh", "4c", 0.2487, 0, 0.6688], ["Rh", "4e", 0.5, 0.2443, 0.0592]], "relaxed_in": "r²SCAN", "starting_structure": "a calculated one, made by putting other elements into a structure from the Materials Project or the Crystallography Open Database and relaxing it with the learned potential PET-OMat"}, "ground_state": {"method": "r²SCAN", "program": "our DFT code", "energy_above_hull_meV_per_atom": 44, "magnetic_order": "none"}, "run_times": {"this_property": ["Our DFT code, r²SCAN single point with Bader charges (12 atoms, 500 k-points): 2.1 min on 4 vCPUs (AMD EPYC)."]}}